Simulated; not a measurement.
{"formula": "Li4SnIrO6", "space_group": "C2", "property": "Bader charges", "method": {"name": "r²SCAN, with Bader's analysis of the density", "program": "our DFT code", "known_error": "In our tests on over 100 crystals, our DFT code's and VASP's mean charges of an element differed by 0.01 e in the median, and by about 0.3 e at most, in perchlorates, where our DFT code's match a calculation with all the electrons."}, "notes": ["Sites are numbered by element in the order of the structure's list, and are given only where an element's atoms differ by 0.05 e or more.", "A Bader charge is not an oxidation state: in a salt it's usually smaller, and in an alloy it also counts how the atoms share the space.", "Our own script averages the atoms' charges, and gives any maximum of the density on a bond between two like atoms of a non-metal or metalloid to those atoms.", "The values leave out spin–orbit coupling.", "The remaining notes are on the crystal's structure and ground state.", "The ground state's two gaps alone don't show whether spin–orbit coupling has inverted the bands.", "The magnetic orders were compared without spin–orbit coupling, which is strong on Ir, and can change which is lowest.", "r²SCAN can choose the wrong magnetic order, or give one to a crystal that really has none."], "caution": "The crystal's structure or ground state is in some doubt; see the notes after the results.", "values": {"mean_charges_e": {"Li": 0.91, "Sn": 2.48, "Ir": 1.66, "O": -1.3}, "charges_of_unlike_sites_e": {"O1": -1.32, "O2": -1.32, "O3": -1.24}, "mean_basin_volumes_Å3": {"Li": 3.1, "Sn": 9.8, "Ir": 12.2, "O": 13.6}}, "structure": {"cell": {"a": 5.264, "b": 9.075, "c": 5.132, "beta": 109.54}, "sites": [["Li", "2a", 0, 0, 0], ["Li", "2a", 0, 0.3168, 0], ["Li", "2a", 0, 0.622, 0], ["Li", "2b", 0, 0.1452, 0.5], ["Sn", "2b", 0, 0.8159, 0.5], ["Ir", "2b", 0, 0.4799, 0.5], ["O", "4c", 0.2282, 0.6452, 0.7335], ["O", "4c", 0.2484, 0.4751, 0.2622], ["O", "4c", 0.2425, 0.328, 0.7313]], "relaxed_in": "r²SCAN", "starting_structure": "a calculated one from the Open Quantum Materials Database"}, "ground_state": {"method": "r²SCAN", "program": "our DFT code", "energy_above_hull_meV_per_atom": 22, "magnetic_order": "antiferromagnetic"}, "notes_on_the_results": {"notes": ["The remaining notes are on the crystal's structure and ground state.", "Without a U, the gap in r²SCAN of a compound with moments on an open d shell can be several times too narrow."]}, "run_times": {"this_property": ["Our DFT code, r²SCAN single point with Bader charges (24 atoms, 160 k-points, spin-polarised): 32 s on 16 vCPUs (AMD EPYC)."]}}